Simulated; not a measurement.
{"formula": "Cu2ZnSnS4", "space_group": "Pmn2_1", "property": "band gap under pressure", "method": {"name": "r²SCAN, from cells of slightly less and more volume with the shape and atoms relaxed, at 0 K", "program": "dft", "known_error": "In our tests of r²SCAN on nine mostly stiff crystals without moments, the gap's dE/d ln V was on average 1.0 eV from the measured one and its dE/dP 7 meV per GPa, though a soft crystal's error per GPa can be many times that."}, "notes": ["The slopes leave out spin–orbit coupling, which can change them.", "The remaining notes are on the crystal's structure and ground state.", "A real form can lie above another if it is made at high pressure or temperature. DFT can also misrank two forms, as r²SCAN puts rutile above anatase, and hcp Co above bcc.", "r²SCAN puts Cu's and Ag's filled d levels too high, so such a compound's gap is typically 0.6 to 1.1 eV too narrow, and can close."], "caution": "The crystal's structure or ground state is in some doubt; see the notes after the results.", "structure": {"cell": {"a": 7.606, "b": 6.615, "c": 6.305}, "sites": [["Cu", "4b", 0.2508, 0.1682, 0], ["Zn", "2a", 0, 0.3341, 0.4952], ["Sn", "2a", 0, 0.6639, 0.9957], ["S", "2a", 0, 0.3177, 0.8669], ["S", "2a", 0, 0.6711, 0.383], ["S", "4b", 0.2432, 0.1554, 0.3626]], "relaxed_in": "r²SCAN", "starting_structure": "a calculated one from the Materials Project"}, "values": {"gap_slope_with_pressure_meV_per_GPa": 37.9, "gap_slope_with_log_volume_eV": -2.89, "least_direct_gap_slope_with_log_volume_eV": -2.89, "hydrostatic_bulk_modulus_GPa": 76.2}, "measured": ["Measured on Cu2ZnSnS4 (ordered kesterite, I-4): bulk modulus 74 GPa (300 K, high-pressure powder XRD)."], "ground_state": {"method": "r²SCAN", "program": "dft", "energy_above_hull_meV_per_atom": 10, "band_gap_eV": 0.39, "band_gap_with_spin_orbit_eV": 0.39, "magnetic_order": "none"}, "notes_on_the_results": {"notes": ["With 1% less and more volume (steps of 0.01 in ln V), and the shape and atoms relaxed, the pressure changes by +0.78 and −0.74 GPa, which is a bulk modulus of 76.2 GPa. Each 1% of volume changes a by 0.35%, b by 0.36% and c by 0.29%.", "The r²SCAN gap changes by +29 meV when squeezed and by −29 meV when stretched, so dE/d ln V is −2.89 eV and dE/dP is 37.9 meV per GPa.", "The gap stays direct, so the least direct gap has nearly the same slope.", "The remaining notes are on the crystal's structure and ground state.", "Another structure of this formula, a measured one (COD 4328658) in space group I-4, lies 8 meV per atom below the crystal."]}, "run_times": {"this_property": ["r²SCAN relaxation in a fixed cell, 6 runs (16 atoms, 120 k-points): from 33 s (1 step) to 2.0 min (6 steps) on 16 vCPUs, summing to 6.4 min.", "r²SCAN single point with band energies, 3 runs (16 atoms, 72 k-points, bands at 47 k-points): 13 to 30 s each on 16 vCPUs, summing to 62 s.", "Together these used 2.0 vCPU-hours."]}}